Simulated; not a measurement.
{"material": "amorphous As₃₁Te₆₉", "family": "selector and phase-change alloys", "design": {"base": "Te", "second": "As", "second_percent": 31, "third": null, "third_percent": 0, "fourth": null, "fourth_percent": 0}, "nominal_atomic_percent": {"As": 31.0, "Te": 69.0}, "method": "One cell of this glass, which learned potentials quenched from the melt and DFT then relaxed. One cell's values scatter about the glass's. The melts were cooled under a load, which was chosen to bring six trial glasses near their measured densities. So fast a quench leaves more disorder than a real glass has, and the composition may really crystallise or unmix. VASP then calculated the cells in r²SCAN+rVV10 at one k-point, without spin. A cell counts as relaxed if no force is over 0.15 eV/Å. A learned potential proposes how the ions follow a strain or a field, and directions in which it slides are pinned. That can leave one cell's modulus a fifth too high. The moduli are Voigt's averages, an upper bound. Neighbours are counted within 0.4 Å of the sum of their covalent radii but not across four-membered rings, and their means are over the atoms. The mean bond length averages each kind of bond's median. The formation energy is from the elements' crystals and molecules, whose runs had their own cutoff and k-meshes, with no correction. The electrons' responses are plain r²SCAN's. The spectrum is of independent electrons on a finer mesh, with the empty bands raised by HSE06's shift. Tauc's line is fitted where α is 100,000 to 400,000 per cm. The index is at 1550 nm, from that spectrum alone. The index leaves out the defects' absorption, below the Tauc gap or under 0.25 eV in r²SCAN. A nearly gapless cell's index can be a fifth from the others'.", "check_against_measurements": {"summary": "Against measurements on chalcogenide films and glasses, this method's mean error, and its root-mean-square error in a change, were: density 3% low and 4% (32 cases, and 1 with no value); Young's modulus 14% low and 20% (32 cases); index 7% high and 11% (18 cases); dielectric constant κ 4% high and 24% (8 cases, and 2 with no value); Tauc gap 22% low and 29% (27 cases). Over amorphous materials of all sorts, they were 1% high and 2% for 50 bond lengths, and 1% high and 13% for 53 coordination numbers. Between like materials the Tauc gap did no better than predicting no change. There were too few cases to judge dielectric constant κ. No formation energy or thermal conductivity was compared.", "properties": {"density": {"bar": "met", "least_change_taken_as_resolved": "10%"}, "Young's modulus": {"bar": "missed, with an error in a change of 20%, against a bar of 13% and 44% for predicting no change", "least_change_taken_as_resolved": "22%"}, "refractive index": {"bar": "missed, with an error in a change of 11%, against a bar of 3.5% and 22% for predicting no change", "least_change_taken_as_resolved": "13%"}, "mean bond length": {"bar": "missed, with an error in a change of 2.7% among films, against a bar of 2% and 22% for predicting no change", "least_change_taken_as_resolved": "4%"}, "mean coordination number": {"bar": "missed, with an error in a change of 13% (15% among films), against a bar of 10% and 69% for predicting no change", "least_change_taken_as_resolved": "17%"}}, "failed": {"Tauc gap, between like materials": "an error in a change of 29%, against a bar of 9% and 24% for predicting no change"}}, "atoms_in_the_cell": {"As": 32, "Te": 71}, "density_g_per_cm3": 5.532, "youngs_modulus_gpa": 21.165, "mean_coordination": 2.388, "mean_bond_length_angstrom": 2.702, "formation_energy_ev_per_atom": 0.123, "refractive_index": 4.734, "tauc_gap_ev": 0.655, "bulk_modulus_gpa": 17.424, "shear_modulus_gpa": 8.156, "hse06_gap_between_levels_at_gamma_ev": 0.48, "failures": ["It gave no response to a field. Its gap in r²SCAN is under 0.25 eV, which is too narrow for a finite field."], "structure_from_the_learned_potential": {"cubic_cell_side_angstrom": 14.849, "positions_angstrom": {"As": [[5.84, 5.199, 8.622], [8.374, 7.78, 11.339], [9.158, 5.086, 3.241], [2.056, 5.561, 13.593], [11.541, 4.776, 3.678], [0.622, 1.48, 11.937], [12.273, 3.215, 1.889], [10.982, 10.483, 8.258], [3.351, 12.488, 13.128], [4.789, 5.168, 1.729], [5.798, 9.63, 14.195], [3.968, 6.6, 14.727], [1.846, 10.818, 5.236], [8.265, 7.746, 8.855], [4.103, 0.937, 7.269], [13.618, 6.731, 1.652], [10.618, 8.761, 10.951], [1.839, 11.598, 2.885], [13.747, 4.644, 12.974], [3.089, 12.841, 5.92], [14.612, 2.53, 13.99], [5.418, 2.78, 14.434], [8.388, 1.926, 7.737], [2.853, 0.14, 9.309], [3.4, 2.168, 13.162], [1.773, 10.619, 13.491], [4.864, 11.81, 0.129], [8.439, 0.486, 2.342], [9.197, 14.043, 10.54], [1.933, 3.419, 14.792], [8.304, 5.078, 8.783], [10.161, 14.218, 3.768]], "Te": [[6.107, 10.648, 4.34], [6.738, 13.457, 14.056], [3.742, 3.708, 11.063], [13.051, 1.017, 11.026], [14.238, 5.027, 6.895], [5.65, 10.083, 11.617], [0.409, 7.396, 14.553], [8.394, 9.991, 14.712], [0.629, 13.689, 8.548], [10.794, 11.666, 5.903], [8.08, 12.043, 1.651], [5.315, 11.748, 6.95], [5.69, 7.872, 8.36], [10.993, 3.187, 5.742], [9.119, 5.562, 5.838], [2.859, 9.42, 1.857], [12.808, 10.617, 13.858], [14.66, 4.451, 2.461], [8.807, 5.18, 11.362], [11.091, 1.472, 13.642], [11.583, 12.915, 9.821], [5.99, 1.801, 8.934], [12.239, 0.77, 4.475], [0.218, 2.325, 7.363], [9.024, 14.348, 6.851], [10.024, 7.238, 2.022], [8.588, 11.031, 11.59], [11.661, 4.798, 14.645], [4.106, 8.258, 4.092], [9.641, 1.764, 10.048], [10.148, 9.436, 4.126], [1.608, 11.009, 8.885], [4.046, 12.967, 3.468], [6.552, 14.478, 5.337], [5.079, 0.59, 1.149], [14.671, 11.051, 11.753], [14.095, 9.466, 7.921], [7.212, 2.071, 12.705], [3.122, 8.811, 12.173], [14.497, 7.479, 9.994], [6.403, 7.208, 2.165], [11.731, 8.107, 13.2], [7.355, 2.058, 4.153], [13.737, 14.128, 1.997], [11.488, 7.954, 6.932], [3.098, 3.388, 6.789], [9.335, 2.456, 0.898], [7.84, 8.721, 5.526], [2.818, 5.796, 3.288], [2.376, 7.454, 9.227], [11.57, 6.699, 9.415], [12.581, 3.76, 10.776], [2.157, 14.136, 0.007], [0.861, 0.248, 5.367], [4.083, 2.081, 3.366], [8.325, 10.73, 8.757], [4.29, 12.822, 9.608], [5.958, 14.709, 11.544], [1.356, 1.558, 2.998], [14.457, 7.8, 3.933], [11.144, 13.015, 1.604], [5.631, 4.579, 6.093], [14.153, 11.618, 5.555], [10.08, 13.842, 13.056], [14.283, 13.523, 14.161], [13.572, 10.309, 3.149], [12.007, 14.455, 7.488], [1.754, 6.349, 6.667], [5.707, 5.793, 12.955], [0.97, 3.726, 10.515], [7.89, 6.233, 14.774]]}}, "structure_relaxed_by_dft": {"cubic_cell_side_angstrom": 15.094, "positions_angstrom": {"As": [[6.101, 5.117, 9.079], [8.69, 7.918, 11.457], [9.325, 5.428, 3.426], [2.254, 5.526, 13.588], [11.682, 4.892, 3.736], [0.51, 1.392, 12.201], [12.464, 3.394, 1.844], [11.017, 10.921, 8.368], [3.323, 12.639, 13.453], [4.989, 5.295, 1.55], [5.856, 9.896, 14.437], [4.0, 6.726, 14.861], [1.899, 10.98, 5.235], [8.642, 7.604, 8.987], [4.028, 0.845, 7.294], [13.853, 6.904, 1.427], [10.968, 8.861, 11.107], [1.771, 11.74, 2.871], [13.876, 4.704, 13.041], [3.113, 13.064, 5.835], [14.809, 2.668, 14.183], [5.432, 2.842, 14.558], [8.268, 1.781, 7.881], [2.679, 0.059, 9.285], [3.387, 1.98, 13.434], [1.934, 10.6, 13.715], [4.874, 12.009, 0.222], [8.266, 0.838, 2.191], [9.266, 14.242, 10.811], [1.975, 3.462, 14.898], [8.614, 5.046, 9.148], [10.181, 14.686, 3.74]], "Te": [[6.239, 10.899, 4.224], [6.914, 13.604, 14.567], [3.666, 3.206, 11.112], [13.157, 0.876, 11.446], [14.224, 4.702, 6.799], [6.023, 10.712, 11.913], [0.391, 7.218, 14.406], [8.215, 10.094, 0.588], [0.615, 13.57, 8.457], [11.123, 12.057, 5.987], [7.828, 12.308, 2.313], [5.422, 12.085, 6.85], [6.007, 7.749, 8.806], [11.042, 3.351, 5.878], [9.511, 5.864, 6.081], [2.753, 9.567, 1.715], [13.092, 10.788, 14.228], [14.819, 4.604, 2.28], [9.135, 5.329, 11.744], [11.097, 1.634, 13.914], [11.667, 13.124, 9.802], [5.917, 1.278, 9.107], [12.304, 0.765, 4.64], [0.241, 2.169, 7.401], [9.044, 14.626, 6.754], [10.387, 7.41, 2.112], [9.03, 11.339, 11.68], [11.838, 4.894, 14.803], [3.844, 8.236, 3.959], [9.672, 1.74, 10.073], [10.48, 9.778, 4.315], [2.084, 11.376, 9.711], [3.982, 13.199, 3.346], [6.615, 14.981, 5.263], [5.334, 0.706, 1.131], [14.969, 11.353, 12.206], [14.616, 9.476, 8.208], [7.07, 2.164, 12.628], [3.427, 9.34, 11.916], [0.344, 8.143, 10.468], [6.357, 7.486, 2.123], [11.885, 8.371, 13.494], [7.452, 2.339, 4.176], [13.821, 14.701, 2.218], [12.42, 7.814, 7.289], [3.258, 3.396, 7.039], [9.237, 2.776, 0.753], [8.13, 9.157, 5.634], [3.211, 5.604, 3.454], [2.277, 6.405, 9.3], [11.806, 6.632, 9.684], [12.744, 3.566, 10.796], [2.088, 14.182, 0.175], [0.706, 0.411, 5.147], [4.262, 2.268, 3.299], [8.404, 10.85, 8.986], [4.364, 13.096, 9.523], [6.183, 14.704, 12.048], [1.454, 1.731, 2.856], [14.653, 7.869, 3.756], [11.347, 13.474, 1.713], [5.789, 4.502, 6.539], [14.456, 11.765, 5.667], [10.166, 14.189, 13.309], [14.483, 13.85, 14.669], [13.791, 10.486, 3.25], [12.153, 14.854, 7.608], [1.382, 6.355, 6.72], [5.916, 5.993, 13.208], [0.864, 3.52, 10.641], [8.033, 6.783, 15.024]]}}, "run_times": ["melt and quench on a learned NEP in LAMMPS, and an anneal on PET-MAD-S 1.6, 6 runs (97 to 103 atoms): 899 to 994 s each on 4 vCPUs (AMD EPYC).", "r²SCAN+rVV10 relaxation in VASP, 6 runs (97 to 103 atoms): 755 to 2,173 s each on 16 vCPUs (AMD EPYC, Intel Xeon).", "a step, with no result, 4 runs: 63 to 133 s each on 16 vCPUs (AMD EPYC, Intel Xeon).", "r²SCAN+rVV10 elastic constants in VASP, 6 runs (97 to 103 atoms): 887 to 1,530 s each on 16 vCPUs (AMD EPYC, Intel Xeon).", "HSE06 levels in VASP, 4 runs (97 to 103 atoms): 192 to 306 s each on 16 vCPUs (AMD EPYC, Intel Xeon).", "r²SCAN optical spectrum in VASP, 4 runs (97 to 103 atoms): 435 to 1,107 s each on 16 vCPUs (AMD EPYC, Intel Xeon)."]}